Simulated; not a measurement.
{"formula": "CaInVCl6", "space_group": "P312", "property": "electric field gradients and quadrupole couplings", "method": {"name": "r²SCAN+U+rVV10 (U = 1 eV on V)", "program": "dft", "known_error": "In our tests on 74 crystals, none a known magnet or with a U, 83 quadrupole couplings lay typically 10% from the measured ones, but small ones can be far off, and in four salts with nearly degenerate d orbitals Fe's Mössbauer splittings were mostly 1.6 to 3 times too large."}, "notes": ["The gradients are for atoms at rest. Vzz is the tensor's principal value of largest size. A coupling is the size of eQVzz/h, for the isotope's tabulated quadrupole moment Q (Stone, IAEA, INDC(NDS)-0833, 2021).", "Spin–orbit coupling is left out, which can move the gradients at and beside In. In our tests it moved some heavy elements' by next to nothing, and Bi's in Bi₂Se₃ by over half.", "The gradients are those of the magnetic state, whose order, uneven filling of the orbitals or slight distortion can give a site a gradient or an asymmetry that the structure's symmetry forbids. Where it makes a site's atoms differ, the largest is given. An NQR line leaves out the hyperfine field of that order, which would split it.", "The remaining notes are on the crystal's structure and ground state.", "In our tests on five chlorides and bromides, the gap in r²SCAN with a U was up to 1.5 eV too narrow.", "r²SCAN+U+rVV10 can choose the wrong magnetic order, or give one to a crystal that really has none."], "caution": "The crystal's structure or ground state is in some doubt; see the notes after the results.", "structure": {"cell": {"a": 6.707, "c": 6.599}, "sites": [["Ca", "1a", 0, 0, 0], ["In", "1d", "1/3", "2/3", 0.5], ["V", "1e", "2/3", "1/3", 0], ["Cl", "6l", 0.3691, 0.0485, 0.7882]], "relaxed_in": "r²SCAN+U+rVV10 (U = 1 eV on V)", "starting_structure": "a calculated one from the Alexandria database"}, "values": {"sites": {"Ca": {"Vzz_1e21_V_per_m2": 1.27, "asymmetry": 0.0, "isotope": "43Ca", "quadrupole_coupling_size_MHz": 1.26, "highest_NQR_line_MHz": 0.269}, "In": {"Vzz_1e21_V_per_m2": -1.54, "asymmetry": 0.0, "isotope": "115In", "quadrupole_coupling_size_MHz": 28.8, "highest_NQR_line_MHz": 4.8}, "V": {"Vzz_1e21_V_per_m2": 7.3, "asymmetry": 0.0, "isotope": "51V", "quadrupole_coupling_size_MHz": 9.18, "highest_NQR_line_MHz": 1.97}, "Cl": {"Vzz_1e21_V_per_m2": 8.79, "asymmetry": 0.55, "Vzz_axis": "towards a neighbouring V", "isotope": "35Cl", "quadrupole_coupling_size_MHz": 17.4, "highest_NQR_line_MHz": 9.12}}}, "ground_state": {"method": "r²SCAN+U+rVV10", "program": "dft", "energy_above_hull_meV_per_atom": 115, "magnetic_order": "ferromagnetic", "kind_of_order_is_decided_in_this_method": false}, "notes_on_the_results": {"notes": ["By Löwdin's projections, Cl's p orbital along the axis of Vzz holds 1.73 electrons, and the two across it 1.88 each on average. These counts move charge from anions to cations, so they compare only between sites with like neighbours, and to about 0.03 electron. In our tests an imbalance of under 0.2 electron followed the gradient poorly.", "The remaining notes are on the crystal's structure and ground state.", "The magnetic order is undecided, since the lowest states are too close to rank with confidence.", "The electrons with a U may settle in several states, and this is the lowest that a search found in this cell."]}, "run_times": {"this_property": ["r²SCAN+U+rVV10 single point with electric field gradients (9 atoms, 150 k-points, spin-polarised): 1.8 min on 4 vCPUs (Intel Xeon).", "r²SCAN+U+rVV10 single point (9 atoms, 150 k-points, spin-polarised): 84 s on 4 vCPUs (Intel Xeon).", "Together these used 13 vCPU-minutes."]}}